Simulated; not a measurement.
{"formula": "RbZrP2Se7", "space_group": "C2", "property": "magnetic ground state among collinear orders", "method": {"name": "r²SCAN+rVV10", "program": "dft", "known_error": "On metals with no moment on V to Ni or in an f shell in our tests, it told rightly whether a magnet has a net moment or is an antiferromagnet in 4 of 7, gave moments to 7 of 18 that have no magnetic order, and made weak magnets' moments several times too large. Its competing phases and elements may have used any of our builds. Put on one zero, their energies agreed within 0.13 meV per atom in nine of ten, but about one magnetic run in fifty ended in another state."}, "notes": ["The moments are spins alone, and a site's is that within a sphere whose radius is about 0.4 of its atom's shortest bond."], "caution": "Some of these results are doubtful; see the notes after them.", "values": {"magnetic_order": "antiferromagnetic", "kind_of_order_is_decided_in_this_method": true, "net_moment_μB_per_formula_unit": 0.0, "site_moments_μB": {"Zr": [0.21, -0.21]}, "list_of_orders": [{"order": "the ground state's order (spins opposed in all of the Zr–Zr pairs at 6.68 Å)", "energy_meV_per_magnetic_atom": -5.1}, {"order": "no moments", "energy_meV_per_magnetic_atom": 0}]}, "structure": {"cell": {"a": 9.366, "b": 10.244, "c": 6.683, "beta": 99.49}, "sites": [["Rb", "2a", 0, 0, 0], ["Zr", "2b", 0, 0.621, 0.5], ["P", "4c", 0.1909, 0.2631, 0.5897], ["Se", "2b", 0, 0.1181, 0.5], ["Se", "4c", 0.1209, 0.4338, 0.7551], ["Se", "4c", 0.1504, 0.653, 0.1922], ["Se", "4c", 0.2083, 0.7875, 0.6842]], "relaxed_in": "r²SCAN+rVV10", "starting_structure": "a calculated one from the Open Quantum Materials Database"}, "ground_state": {"method": "r²SCAN+rVV10", "program": "dft", "energy_above_hull_meV_per_atom": 74}, "notes_on_the_results": {"notes": ["By their coarse meshes of k-points, the list's energies can be several meV off.", "Spins are opposed in all of the Zr–Zr pairs at 6.68 Å and in all at 6.94 Å. Only some starts reach its moments, and DFT often gives such a metal moments that the real one lacks, so this one's may not be real.", "This is the lowest state found from eight collinear starts. The list's distances and energies, per Zr, are from rougher runs with fewer k-points, on the structure relaxed from parallel spins. With the two compared states relaxed and with the full k-points, this state lies 9.7 meV per Zr below the state without moments.", "The ground state's bands, in r²SCAN+rVV10, touch or overlap only slightly, and that functional can close a real gap."]}}